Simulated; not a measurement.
{"formula": "Na2CoGaO4", "space_group": "R-3m", "property": "band gap", "method": {"name": "HSE06, without phonons or spin–orbit coupling, but for the values that name the coupling", "program": "dft", "known_error": "In our tests on eight compounds of Cr, Fe, Co or Ni without moments, HSE06's gap was always wider than the measured one, by 0.5 to 2.3 eV, about as much as it lay above plain r²SCAN's."}, "notes": ["If this gap lies between the filled and the empty d levels of Co, HSE06 may overstate it, since in pyrite it sets such levels over 1 eV farther apart than GW does (Zhang and Jiang, 2021, Front. Chem. 9, 747972).", "HSE06's band edges were sought on its k-mesh, at points where the ground state's bands lie at or near their edges, and where its own levels pointed to a narrower gap. So a place that symmetry doesn't fix is usually taken from those bands, and is only rough.", "Coordinates of k are in the reciprocal axes of the conventional cell."], "structure": {"cell": {"a": 2.93, "c": 31.448}, "sites": [["Na", "6c", 0, 0, 0.2518], ["Co", "3a", 0, 0, 0], ["Ga", "3b", 0, 0, 0.5], ["O", "6c", 0, 0, 0.1327], ["O", "6c", 0, 0, 0.3643]], "relaxed_in": "r²SCAN+U (U = 2.3 eV on Co)", "starting_structure": "a calculated one, made by putting other elements into a structure from the Materials Project or the Crystallography Open Database and relaxing it with the learned potential PET-OMat"}, "values": {"band_gap_eV": 4.26, "gap_type": "indirect", "valence_top_at": "near k = (0, 0.13, 1.33)", "conduction_bottom_at": "near k = (0, 0.27, 0.67)", "least_direct_gap_eV": 4.38, "least_direct_gap_at": "near k = (0, 0.22, 0.94)", "band_gap_with_spin_orbit_eV": 4.25}, "ground_state": {"method": "r²SCAN+U", "program": "dft", "energy_above_hull_meV_per_atom": 14, "band_gap_eV": 2.91, "magnetic_order": "none"}, "notes_on_the_results": {"notes": ["The gap with spin–orbit coupling is HSE06's, less the 0.01 eV that the coupling takes from the gap in r²SCAN on this structure."]}, "run_times": {"this_property": ["HSE06 single point with band energies (8 atoms, 128 k-points, bands at 4 k-points): 16 s on 16 vCPUs (Intel Xeon Platinum 8259CL).", "r²SCAN single point, 2 runs (8 atoms): 3 s (128 k-points) and 4 s (675 k-points) on 4 vCPUs (AMD EPYC).", "r²SCAN single point with band energies, 3 runs (8 atoms, 128 k-points): from 3 s (bands at 23 k-points) to 4 s (bands at 90 k-points) on 4 vCPUs (AMD EPYC), summing to 10 s.", "r²SCAN+SOC single point with band energies (8 atoms, 128 k-points, with a search for the band edges over many further k-points): 4 s on 16 vCPUs (AMD EPYC).", "Together these used 6.5 vCPU-minutes.", "Of these, the runs added for a hybrid functional (methods run: HSE06) used 4.3 vCPU-minutes.", "Of these, the runs added for a study of the band edges with spin–orbit coupling (methods run: r²SCAN, r²SCAN+SOC) used 2.2 vCPU-minutes.", "A calculation may also rest on runs that weren't added for it."]}}